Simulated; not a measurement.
{"formula": "Sn3N4", "space_group": "Fd-3m", "property": "surface energy and band edges", "of": {"face": "(1 0 0)", "terminations": ["half a plane of Sn, with 2 N at 1.05 Å beneath it as cut", "half a plane of Sn, with 2 N at 1.05 Å beneath it as cut"]}, "method": {"name": "r²SCAN on a slab, with HSE06 for the band edges that are marked so", "program": "dft", "known_error": "In our tests on ten faces, ionisation energies were on average 0.4 eV off in HSE06 and 0.8 in r²SCAN, and up to 1.1 and 1.7 too low (MgO), and seven faces' affinities 0.3 and 0.4 eV off on average, and up to 0.9 and 1.2; the surface energy is untested."}, "notes": ["The band edges given are the crystal's own.", "The surface stress is rough: in our test on one face of a metal, it went from 0.8 to 1.9 N/m with the mesh and the thickness.", "The cut leaves half of one plane on each side, and a face that ends in a whole plane can have very different values.", "The cut breaks 14.7 Sn–N (2.10 to 2.18 Å) bonds per nm², for the two new faces together.", "The slab's two sides end in the same planes, but their atoms may lie differently, so its energy and stress are their means, and any pair of numbers has one for each.", "The slab is bare and stoichiometric. A learned potential (PET-OMat) chose its cut and starting positions, from which r²SCAN relaxed it, with its middle held. A reconstruction may have been missed.", "The values leave out spin–orbit coupling."], "caution": "Some of these results are doubtful; see the notes after them.", "structure": {"origin_choice": 2, "cell": {"a": 9.037}, "sites": [["Sn", "8a", 0.125, 0.125, 0.125], ["Sn", "16d", 0.5, 0.5, 0.5], ["N", "32e", 0.259, 0.259, 0.259]], "relaxed_in": "r²SCAN", "starting_structure": "a calculated one from the Materials Project", "slab": {"atoms": 140, "thickness_A": 22.6, "surface_cell": {"a": 6.39, "b": 12.78, "gamma": 90.0}}}, "values": {"mean_surface_energy_J_per_m2": 1.78, "ionisation_energy_eV": [5.66, 5.93], "electron_affinity_eV": [4.74, 5.0], "ionisation_energy_hse06_eV": [6.11, 6.29], "electron_affinity_hse06_eV": [4.47, 4.65], "work_function_eV": [5.37, 5.64], "mean_tensile_surface_stress_averaged_over_directions_N_per_m": 0.6, "outer_atoms_move_out_from_slab_middle_A": [{"Sn": 0.09}, {"Sn": 0.12}]}, "measured": ["Measured on Sn3N4 (Fd-3m): ionisation energy 5.9 eV (film)."], "ground_state": {"method": "r²SCAN", "program": "dft", "energy_above_hull_meV_per_atom": 89, "magnetic_order": "none"}, "notes_on_the_results": {"notes": ["The slab has no gap, because its faces have states of their own or charge passes between them. Moments or a larger reconstruction could open a gap and lower the energy.", "HSE06 was run on a mesh that is coarse for a slab with no gap, so its band edges are less sure.", "The surface stress isn't converged with thickness: a thinner slab gives 0.8 N/m.", "Another cut of this face gives 1.86 J/m².", "Another cut of this face, which the learned potential puts about as low or lower, wasn't calculated to the end or failed a check.", "The remaining notes are on the crystal's structure and ground state.", "At its size, the gap in r²SCAN is typically 20 to 40% too narrow, by our tests, and can be under half the real one."]}, "run_times": {"this_property": ["The learned potential PET-OMat, first guess at the structure, which DFT may not use (14 atoms): 11 s on 4 vCPUs (AMD EPYC).", "The learned potential PET-OMat, screening and relaxations of candidate slabs, 3 runs (at most 128 atoms): from 2.3 min (1 face) to 9.5 min (8 faces) on 16 vCPUs (AMD EPYC), summing to 18 min.", "r²SCAN relaxation in a fixed cell, 3 runs (84 atoms, cell with vacuum): from 45 s (9 k-points, 7 steps) to 3.9 min (8 k-points, 16 steps) on 16 vCPUs, summing to 5.6 min.", "r²SCAN single point, 4 runs: from 15 s (14 atoms, 190 k-points) to 80 s (84 atoms, 10 k-points, cell with vacuum) on 16 vCPUs, summing to 3.4 min.", "r²SCAN relaxation in a fixed cell, 11 runs (cell with vacuum): from 16 s (28 atoms, 16 k-points, 5 steps) to 6.7 min (140 atoms, 18 k-points, 7 steps) on 16 vCPUs (AMD EPYC), summing to 23 min.", "r²SCAN single point, 21 runs: from 14 s (28 atoms, 120 k-points) to 7.2 min (140 atoms, 45 k-points, cell with vacuum) on 16 vCPUs (AMD EPYC), summing to 36 min.", "r²SCAN single point, 5 runs: from 13 s (14 atoms, 175 k-points) to 63 s (14 atoms, 1,215 k-points) on 4 vCPUs (AMD EPYC), summing to 2.6 min.", "r²SCAN single point with band energies (126 atoms, 10 k-points, bands at 14 k-points, cell with vacuum): 4.4 min on 16 vCPUs (AMD EPYC).", "r²SCAN single point with band energies (14 atoms, 5×5×5 k-mesh, bands at 1 k-point): 7 s on 4 vCPUs (AMD EPYC).", "HSE06 single point with band energies (14 atoms, 5×5×5 k-mesh, bands at 1 k-point): 16 s on 16 vCPUs (AMD EPYC).", "HSE06 single point, 5 runs (cell with vacuum): from 69 s (28 atoms, 16 k-points) to 8.4 min (84 atoms, 8 k-points) on 16 vCPUs (AMD EPYC), summing to 28 min.", "Together these used 32 vCPU-hours.", "These runs were for 6 cuts of its faces together."]}}